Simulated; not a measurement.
{"formula": "Ba2Fe7O18", "space_group": "P-1", "property": "altermagnetism and spin splitting", "method": {"name": "r²SCAN+U (U = 2.5 eV on Fe)", "program": "dft", "known_error": "Its classing of a given order agreed with a second analysis for all 137 antiferromagnets in our tests, so it is as sure as the calculated order and structure."}, "notes": ["The remaining notes are on the crystal's structure and ground state.", "In our tests on oxides, the gap in r²SCAN with a U missed measured ones by 0.5 eV on average, and was about as often too wide as too narrow.", "r²SCAN+U can choose the wrong magnetic order, or give one to a crystal that really has none."], "structure": {"cell": {"a": 6.666, "b": 6.906, "c": 7.205, "alpha": 94.31, "beta": 92.37, "gamma": 115.61}, "sites": [["Ba", "2i", 0.3157, 0.6893, 0.1323], ["Fe", "1a", 0, 0, 0], ["Fe", "2i", 0.1759, 0.8645, 0.6733], ["Fe", "2i", 0.1824, 0.3836, 0.6909], ["Fe", "2i", 0.4022, 0.2789, 0.3815], ["O", "2i", 0.0877, 0.7728, 0.4341], ["O", "2i", 0.0902, 0.2814, 0.9036], ["O", "2i", 0.1, 0.597, 0.7618], ["O", "2i", 0.1271, 0.15, 0.2532], ["O", "2i", 0.251, 0.9893, 0.9231], ["O", "2i", 0.2882, 0.1741, 0.6111], ["O", "2i", 0.3222, 0.512, 0.4806], ["O", "2i", 0.4682, 0.5602, 0.8061], ["O", "2i", 0.4966, 0.9074, 0.6652]], "relaxed_in": "r²SCAN+U (U = 2.5 eV on Fe)", "starting_structure": "a guess, made by putting other elements into another crystal's structure, and relaxing or resizing it with learned potentials"}, "values": {"is_altermagnet": false, "largest_spin_moment_within_a_sphere_μB": 3.23}, "ground_state": {"method": "r²SCAN+U", "program": "dft", "energy_above_hull_meV_per_atom": 142, "magnetic_order": "antiferromagnetic"}, "notes_on_the_results": {"notes": ["In the calculated order, spins are parallel out to 2.85 Å, and opposed in all of the Fe3–Fe4 pairs at 2.93 Å and in all of the Fe1–Fe2 pairs at 2.94 Å. An element's sites are numbered as they come in the structure. The real crystal's pattern can be another.", "It isn't an altermagnet, since a translation takes one spin's atoms to the other's, which makes the two spins' bands the same at every k-point. None of the orders that were searched is one."]}}